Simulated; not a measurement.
{"stack_from_the_bottom_up": "W(110) | 11 atomic planes of Ta-terminated rock-salt TaN(111) | W(110)", "subject": "The electrical resistance and the adhesion of a thin crystalline layer between two conductors, as at the floor of a via in a chip's wiring.", "series": ["Conductors on both sides of 11 atomic planes of Ta-terminated rock-salt TaN(111) (what changes is the conductor, and with it the match of the lattices)", "Films of Ta-terminated rock-salt TaN(111) between two crystals of W(110) (what changes is the film's thickness)"], "method": {"structure": "Plane-wave PAW r²SCAN in our DFT code, at 0 K, with a smooth cutoff centred on 510 eV and no spin–orbit coupling. The slab has 115 atoms and 42 Å², with vacuum beyond it and a dipole correction. Its crystals share one plane lattice, at which each bulk was relaxed along the normal. Each lead's outer planes keep that bulk's spacing, and the upper ones move as one block. The rest was relaxed with 20 k-points in the plane and 0.2 eV of Gaussian smearing, without spin.", "search": "The learned potentials PET-MAD-XS and PET-MAD proposed forms, in 405 relaxations and short anneals. Those varied each crystal's translation and twin, and the number of each lead's atoms at its face (by whole formula units), which come from or go to its bulk. 2 of 2 independent searches ended within 0.01 J/m² of PET-MAD's lowest. r²SCAN relaxed 3 forms, and the lowest that kept both leads' crystals whole is given, whose start PET-MAD had put 0.02 J/m² over its own. The faces, their terminations and orientation, and the repeat were chosen, and not searched. The interfaces were kept sharp, so mixing and reaction weren't tried. A separate search, which let N move, follows the structure.", "resistance": "Landauer transmission at zero bias between two semi-infinite perfect crystals, from plane-wave PAW DFT in our DFT code, in r²SCAN, PBEsol, LAK (the meta-GGA of Lebeda, Aschebrock and Kümmel) and PBEsol+SOC (with spin–orbit coupling), all on one structure. The junction's potential comes from a slab of 175 atoms, with about 15 Å or more of each crystal, k-points that span 38 Å or more, a Gaussian smearing of 0.1 eV and no search for lower electronic states. Each crystal's potential comes from a bulk run of its own. The plane waves fade out smoothly around 510 eV in r²SCAN, 480 eV in PBEsol, 570 eV in LAK and 480 eV in PBEsol+SOC. The conductance per area, G, is averaged over the electrons' energies at 300 K, with the atoms at rest, and is summed over 110 inequivalent k-points in r²SCAN, on a fixed mesh of 18×12. With G₁ and G₂ the perfect crystals' ballistic conductances, the specific resistance is 1/G − (1/G₁ + 1/G₂)/2, a formula that takes the arriving electrons' directions to be randomised. 1 fΩ m² is 10⁻¹⁵ Ω m².", "adhesion": "The work of adhesion parts two materials. A bare lead is left with a perfect, pure face, for which any atoms come from or go to its bulk, and a film stays on its other side. The stack has the same layers from both ends, so only its upper side was parted. Each half keeps the stack's plane lattice, and was shaken and relaxed by r²SCAN, with no search for reconstructions. The energies are single points with 40 k-points and 0.15 eV of smearing, extrapolated to none, each with a search for lower electronic states, which tries other magnetic orders in r²SCAN only. PBEsol and RPBE use r²SCAN's structures, scaled evenly to their own mean volume of the two leads."}, "checks_and_errors": {"resistance": "This method missed its lab check. On sharp joins of 27 pairs of elemental metals, the main method differed from the resistances measured in cold, mostly sputtered multilayers by a factor of 1.8 on average, with 16 too high, and several off by over threefold. A magnet counted by a quarter of the sum of its two spins' resistances. Without the 4 pairs that mix most in those samples the mean factor was 1.6. Where two pairs' measurements differ by over 75%, it ordered them rightly 83% of the time. Through a layer of h-BN it was many orders of magnitude under the one measurement, whose transferred sheet may not have been in clean contact. We found no usable measurement for a conducting liner, a residue or a compound's join. As a second code, SIESTA with TBtrans repeated 88 of our smaller junctions in PBEsol, on the same structures and by the same formula. Of those, 53 had a liner or residue, and 81 were drawn at random. It gave no result on 2 more. It hadn't finished 2 more. Our DFT code's whole resistance differed from SIESTA's by a median 1.9%, and by at most 17%.", "adhesion": "Works of adhesion missed our lab check, on 12 similar pairs, nearly all with Cu. Clean cells at 0 K differed from the measurements, most of which were made hot, by 99% of their size on average (10 too high).", "our_tests_of_these_stacks": "In 12 stacks, longer leads with refined k-points moved the resistance by under 4%, but by 9% through graphene. In eight, denser k-points moved the work by under 1%. Relaxing 4 Å more of each lead moved the work by up to 3%, and the resistance by up to 4% in six joins and by 5, 9 and 21% through three crystalline films. In 11 such stacks drawn at random, a search of twice the effort from another seed found a form over 0.01 J/m² lower once, by 0.08 J/m². The match matters more: Mo(001) | TiN(001) | Mo(001) had about three times the resistance and twice the adhesion with Mo[100] along TiN[110], atom for atom, as with their cube axes aligned, at 8:9 cells.", "limits": "The film has no vacancies or grain boundaries, and its atoms are at rest, so it lacks a real film's own resistivity, and its resistance needn't rise with its thickness. A real liner is often amorphous, off its formula or oxidised. A small repeat has no widely spaced misfit dislocations, and fixes the crystals' orientation and strain. The given work keeps TaN's Ta face ideal, both in the stack and bare, though the bare face is only a local minimum. "}, "layers_in_r²SCAN": {"lower W": {"crystal": "bcc", "surface_cells": 6, "principal_strains_in_the_plane_percent": [0.0, -0.6], "strain_along_the_normal_percent": 0.2}, "TaN": {"crystal": "rock salt", "surface_cells": 5, "principal_strains_in_the_plane_percent": [1.3, -0.1], "height_from_its_lowest_atom_to_its_highest_A": 12.78, "mean_and_largest_distance_of_an_atom_from_its_crystal's_site_A": [0.2, 0.33], "least_angle_between_its_closest_rows_of_metal_atoms_and_those_of_the_crystal_below_deg": 19}, "upper W": {"crystal": "bcc", "surface_cells": 6, "principal_strains_in_the_plane_percent": [0.0, -0.6], "strain_along_the_normal_percent": 0.2, "least_angle_between_its_closest_rows_of_metal_atoms_and_those_of_the_crystal_below_deg": 19}, "atoms_added_to_the_lower_and_the_upper_lead's_perfect_face": [0, 0]}, "resistance": {"by_method": {"r²SCAN": {"specific_resistance_fOhm_m2": 3.53, "conductance_per_fOhm_m2": 0.2108, "perfect_crystal's_ballistic_conductance_per_fOhm_m2": 0.822, "percent_of_channels_reflected": 74.3, "change_in_the_resistance_on_every_other_k_point_percent": -4.0}, "PBEsol": {"specific_resistance_fOhm_m2": 3.29, "conductance_per_fOhm_m2": 0.2279, "perfect_crystal's_ballistic_conductance_per_fOhm_m2": 0.909, "percent_of_channels_reflected": 74.9, "change_in_the_resistance_on_every_other_k_point_percent": -0.6}, "LAK": {"specific_resistance_fOhm_m2": 3.84, "conductance_per_fOhm_m2": 0.1912, "perfect_crystal's_ballistic_conductance_per_fOhm_m2": 0.722, "percent_of_channels_reflected": 73.5, "change_in_the_resistance_on_every_other_k_point_percent": 0.5}, "PBEsol+SOC": {"specific_resistance_fOhm_m2": 4.29, "conductance_per_fOhm_m2": 0.1775, "perfect_crystal's_ballistic_conductance_per_fOhm_m2": 0.746, "percent_of_channels_reflected": 76.2, "change_in_the_resistance_on_every_other_k_point_percent": -2.1}}, "range_across_methods_as_percent_of_their_mean": 26.9, "what_it_adds_to_a_via_of_10_by_10_nm_in_r²SCAN_ohm": 35.3}, "adhesion": {"TaN | upper W": {"work_of_adhesion_J_m2": {"r²SCAN": 5.55, "PBEsol": 5.67, "RPBE": 4.87}, "work_functions_of_the_parted_faces_in_r²SCAN_eV": {"lower half": 4.93, "upper half": 4.87}}}, "other_low_forms": [{"r²SCAN_energy_over_the_given_form_J_m2": 0.022, "r²SCAN_specific_resistance_fOhm_m2": 2.9}], "with_copper_for_comparison": {"Cu(111) | 11 atomic planes of Ta-terminated rock-salt TaN(111) | Cu(111)": {"specific_resistance_fOhm_m2": {"r²SCAN": 3.07, "PBEsol": 2.88, "LAK": 3.14}, "work_of_adhesion_J_m2": {"r²SCAN": 4.03, "PBEsol": 4.28, "RPBE": 3.31}, "notes": ["These values are for the TaN's ideal Ta face. The lowest form that we found with N moved out from beneath such a face (3 N at the lower face and 3 N at the upper face, where each plane has 9 sites) is 0.44 J/m² lower in r²SCAN (6% of the two interfaces' summed works). Single points by PBEsol put it 0.01 higher. Its resistance in fΩ m² is 3.6 in r²SCAN, 3.09 in PBEsol and 3.86 in LAK. Parting that form where it has such N takes 2.41 J/m² in r²SCAN, counted to bare TaN that keeps the moved N, and not to the ideal bare face, which mostly lies higher."]}}, "bonds_and_charges_in_r²SCAN": {"lower W | TaN": {"spacing_of_the_two_first_layers_A": 2.4, "their_ranges_of_heights_A": [0.06, 0.2], "pairs_of_the_two_materials": {"W-N": {"shortest_A": 3.66}, "W-Ta": {"shortest_A": 2.64, "within_3.48_A": {"per_nm2": 40.1, "mean_A": 3.03}}}, "atoms_at_the_interface": {"lower W": {"W": {"atoms": 6, "mean_bader_charge_e": -0.18}}, "TaN": {"Ta": {"atoms": 5, "mean_bader_charge_e": 1.09}}}}, "TaN | upper W": {"spacing_of_the_two_first_layers_A": 2.4, "their_ranges_of_heights_A": [0.2, 0.06], "pairs_of_the_two_materials": {"N-W": {"shortest_A": 3.66}, "Ta-W": {"shortest_A": 2.64, "within_3.48_A": {"per_nm2": 40.1, "mean_A": 3.03}}}, "atoms_at_the_interface": {"TaN": {"Ta": {"atoms": 5, "mean_bader_charge_e": 1.09}}, "upper W": {"W": {"atoms": 6, "mean_bader_charge_e": -0.18}}}}, "the leads' deeper relaxed planes": {"lower W": {"W": {"atoms": 12, "mean_bader_charge_e": 0.01}}, "upper W": {"W": {"atoms": 12, "mean_bader_charge_e": 0.01}}}, "net_bader_charge_e_per_nm2": {"lower W": -2.5, "TaN": 5.0, "upper W": -2.5}}, "notes": ["These values are for the TaN's ideal Ta face. The lowest form that we found with N moved out from beneath such a face (1 N at the lower face and 1 N at the upper face, where each plane has 5 sites) is 0.63 J/m² lower in r²SCAN (6% of the two interfaces' summed works). Its resistance in fΩ m² is 3.05 in r²SCAN, 2.86 in PBEsol and 3.35 in LAK. Parting that form where it has such N takes 4.86 and 4.85 J/m² in r²SCAN, counted to bare TaN that keeps the moved N, and not to the ideal bare face, which mostly lies higher."], "structure": {"about": "The relaxed slab. Its first 12 atoms and its next 12 are perfect crystal, which the lower and the upper lead continue.", "cell_A": [[5.4542, 0.0, 0.0], [-2.7271, 7.7657, 0.0], [0.0, 0.0, 49.0]], "atoms_A": [["W", -1.818, 5.177, 8.746], ["W", 0.0, 0.0, 8.746], ["W", -0.909, 2.589, 8.746], ["W", 0.909, 5.177, 8.746], ["W", 2.727, 0.0, 8.746], ["W", 1.818, 2.589, 8.746], ["W", -0.909, 6.471, 6.5], ["W", 0.909, 1.294, 6.5], ["W", 0.0, 3.883, 6.5], ["W", 1.818, 6.471, 6.5], ["W", 3.636, 1.294, 6.5], ["W", 2.727, 3.883, 6.5], ["W", 2.723, 6.452, 39.612], ["W", 3.632, 3.863, 39.612], ["W", 4.541, 1.275, 39.612], ["W", -0.004, 6.452, 39.612], ["W", 0.905, 3.863, 39.612], ["W", 1.814, 1.275, 39.612], ["W", -1.822, 7.746, 41.858], ["W", -0.913, 5.158, 41.858], ["W", -0.004, 2.569, 41.858], ["W", 0.905, 7.746, 41.858], ["W", 1.814, 5.158, 41.858], ["W", 2.723, 2.569, 41.858], ["W", 0.857, 1.364, 15.464], ["W", -0.029, 3.88, 15.472], ["W", -0.845, 6.512, 15.505], ["W", 3.571, 1.226, 15.52], ["W", 2.744, 3.881, 15.478], ["W", 1.894, 6.434, 15.52], ["W", 1.814, 2.587, 13.234], ["W", 0.916, 5.177, 13.226], ["W", 2.729, -0.005, 13.247], ["W", 4.528, 2.592, 13.226], ["W", -1.812, 5.175, 13.234], ["W", 0.002, 0.0, 13.239], ["W", 2.727, 3.882, 10.993], ["W", 1.821, 6.47, 11.003], ["W", 3.635, 1.294, 10.995], ["W", 0.0, 3.885, 10.997], ["W", -0.909, 6.472, 10.993], ["W", 0.909, 1.294, 11.002], ["Ta", 4.102, 2.326, 17.872], ["Ta", 1.31, 0.534, 17.951], ["Ta", 1.107, 6.948, 17.989], ["Ta", -1.597, 5.301, 17.79], ["Ta", 1.223, 3.767, 17.869], ["N", 3.034, 0.862, 19.194], ["N", 2.958, 6.789, 19.148], ["N", 0.368, 5.255, 19.16], ["N", 2.986, 3.843, 19.13], ["N", 0.53, 2.218, 19.195], ["Ta", 2.306, 2.375, 20.537], ["Ta", 4.879, 0.716, 20.254], ["Ta", -0.573, 6.882, 20.252], ["Ta", 2.197, 5.334, 20.58], ["Ta", -0.659, 3.672, 20.318], ["N", 1.268, 0.631, 21.611], ["N", 1.133, 7.01, 21.544], ["N", -1.282, 5.312, 21.637], ["N", 1.093, 3.765, 21.655], ["N", 4.194, 2.112, 21.78], ["Ta", 0.553, 2.17, 23.071], ["Ta", 3.049, 0.628, 23.026], ["Ta", 2.97, 6.756, 22.818], ["Ta", 0.528, 5.388, 22.953], ["Ta", 3.102, 3.748, 22.775], ["N", 4.997, 0.636, 24.178], ["N", -0.688, 6.738, 24.071], ["N", 2.345, 5.214, 24.271], ["N", -0.533, 3.824, 24.086], ["N", 2.5, 2.3, 24.285], ["Ta", 4.296, 2.282, 25.539], ["Ta", 1.49, 0.644, 25.33], ["Ta", 1.259, 6.868, 25.286], ["Ta", -1.29, 5.29, 25.582], ["Ta", 1.285, 3.65, 25.404], ["N", 3.271, 0.641, 26.745], ["N", -2.382, 6.926, 26.577], ["N", 0.719, 5.273, 26.701], ["N", 3.095, 3.726, 26.719], ["N", 0.68, 2.029, 26.813], ["Ta", 2.386, 2.157, 28.104], ["Ta", 5.114, 0.556, 28.102], ["Ta", -0.494, 6.663, 27.82], ["Ta", 2.47, 5.366, 28.038], ["Ta", -0.385, 3.704, 27.776], ["N", 1.505, 0.411, 29.162], ["N", 1.282, 6.82, 29.162], ["N", -1.174, 5.195, 29.226], ["N", 1.443, 3.783, 29.197], ["N", 4.308, 2.25, 29.208], ["Ta", 0.705, 2.09, 30.368], ["Ta", 3.229, 0.738, 30.406], ["Ta", -2.289, 6.712, 30.484], ["Ta", 0.589, 5.272, 30.487], ["Ta", 3.409, 3.738, 30.567], ["W", -0.082, 2.606, 32.837], ["W", 0.968, 0.049, 32.836], ["W", -0.931, 5.16, 32.879], ["W", 2.657, 2.528, 32.851], ["W", 0.955, 7.675, 32.894], ["W", 1.842, 5.16, 32.885], ["W", 0.9, 3.864, 35.131], ["W", 1.812, 1.28, 35.11], ["W", 0.002, 6.454, 35.123], ["W", 3.628, 3.865, 35.123], ["W", 4.539, 1.274, 35.118], ["W", 2.741, 6.448, 35.131], ["W", 1.815, 5.156, 37.361], ["W", 2.724, 2.568, 37.364], ["W", 0.906, 7.747, 37.356], ["W", -0.911, 5.158, 37.364], ["W", -0.005, 2.57, 37.354], ["W", -1.82, 7.746, 37.362]]}, "forms_with_N_moved_into_an_interface": {"method": "A separate search moved N from the plane just beneath either Ta face into the interface, and left vacancies. An N counts as moved if it ends beyond the outer Ta plane's mean height. In 225 relaxations, the learned potentials PET-MAD-XS and PET-MAD varied how many moved, their places and the crystals' translation. r²SCAN relaxed their lowest form for 3 counts of moved N. The share between the two faces is the potentials' choice, and an energy covers both. N wasn't taken from deeper planes or dissolved in a neighbour, so a lower form may well exist, and no barrier was calculated. The single points, transmissions and partings are made as for the given form, and the last two only where this one is lower.", "r²SCAN_energy_over_the_lowest_ideal_form_on_the_relaxations'_k_points_J_m2": {"1 N at the lower face and 0 at the upper": -0.27, "1 N at the lower face and 1 at the upper": -0.62, "2 N at the lower face and 1 at the upper": -0.59}, "the_lowest": {"form": "At lower W | TaN, 1 N, for a plane's 5, lies 1.1 Å beyond the mean height of the TaN's outer Ta plane, and 2.1 Å from the nearest atom (W) of the other material. At TaN | upper W, 1 N, for a plane's 5, lies 1.1 Å beyond the mean height of the TaN's outer Ta plane, and 2.1 Å from the nearest atom (W) of the other material.", "single_point_energy_over_the_given_form_J_m2": {"r²SCAN": -0.63, "PBEsol": -0.64, "RPBE": -0.6}, "specific_resistance_fOhm_m2": {"r²SCAN": 3.05, "PBEsol": 2.86, "LAK": 3.35}, "work_of_adhesion_with_the_moved_N_left_on_the_TaN_J_m2": {"lower W | TaN": {"r²SCAN": 4.86, "PBEsol": 5.1, "RPBE": 4.18}, "TaN | upper W": {"r²SCAN": 4.85, "PBEsol": 5.1, "RPBE": 4.18}}, "notes": ["Its work is counted to a bare face that keeps that N, whereas the given form's is counted to the ideal one. So it can be the smaller though this stack is lower, and a cut that takes the N from the TaN wasn't tried.", "The TaN's distortion and the other material's face can change too, so the changes in energy and resistance needn't be the moved N's alone."], "structure": {"about": "The relaxed slab. Its first 12 atoms and its next 12 are perfect crystal, which the lower and the upper lead continue.", "cell_A": [[5.4542, 0.0, 0.0], [-2.7271, 7.7657, 0.0], [0.0, 0.0, 49.0]], "atoms_A": [["W", -1.818, 5.177, 8.746], ["W", 0.0, 0.0, 8.746], ["W", -0.909, 2.589, 8.746], ["W", 0.909, 5.177, 8.746], ["W", 2.727, 0.0, 8.746], ["W", 1.818, 2.589, 8.746], ["W", -0.909, 6.471, 6.5], ["W", 0.909, 1.294, 6.5], ["W", 0.0, 3.883, 6.5], ["W", 1.818, 6.471, 6.5], ["W", 3.636, 1.294, 6.5], ["W", 2.727, 3.883, 6.5], ["W", 0.488, 7.184, 39.685], ["W", 1.397, 4.595, 39.685], ["W", 2.306, 2.006, 39.685], ["W", -2.239, 7.184, 39.685], ["W", -1.33, 4.595, 39.685], ["W", -0.421, 2.006, 39.685], ["W", 4.124, 0.712, 41.931], ["W", 2.306, 5.889, 41.931], ["W", 3.215, 3.301, 41.931], ["W", 1.397, 0.712, 41.931], ["W", -0.421, 5.889, 41.931], ["W", 0.488, 3.301, 41.931], ["W", 0.764, 1.315, 15.526], ["W", 0.007, 3.898, 15.504], ["W", -0.827, 6.438, 15.479], ["W", 3.488, 1.286, 15.505], ["W", 2.724, 3.898, 15.526], ["W", 1.97, 6.502, 15.436], ["W", 1.8, 2.595, 13.255], ["W", 0.916, 5.173, 13.234], ["W", 2.721, 0.005, 13.229], ["W", 4.527, 2.591, 13.234], ["W", -1.814, 5.16, 13.218], ["W", 0.006, 0.005, 13.238], ["W", 2.726, 3.882, 10.993], ["W", 1.816, 6.472, 10.994], ["W", 3.635, 1.3, 11.003], ["W", 0.002, 3.877, 10.996], ["W", -0.91, 6.47, 10.994], ["W", 0.912, 1.296, 10.996], ["Ta", 1.56, 2.602, 17.856], ["Ta", 4.281, 0.98, 18.06], ["Ta", -1.23, 7.311, 18.006], ["Ta", 1.384, 5.665, 17.933], ["Ta", -1.249, 4.18, 17.934], ["N", 0.615, 1.121, 19.288], ["N", 0.592, 7.313, 16.839], ["N", 3.286, 5.686, 19.169], ["N", 0.527, 4.056, 19.19], ["N", 3.406, 2.598, 19.242], ["Ta", -0.261, 2.607, 20.631], ["Ta", 2.495, 0.899, 20.34], ["Ta", 2.247, 7.21, 20.343], ["Ta", -0.244, 5.812, 20.357], ["Ta", 2.312, 4.116, 20.377], ["N", 4.221, 0.964, 21.762], ["N", -1.345, 7.264, 21.614], ["N", 1.583, 5.651, 21.756], ["N", -1.312, 4.264, 21.592], ["N", 1.742, 2.534, 21.702], ["Ta", 3.524, 2.64, 23.015], ["Ta", 0.651, 1.114, 22.893], ["Ta", 0.473, 7.157, 22.936], ["Ta", -1.948, 5.733, 23.048], ["Ta", 0.543, 4.039, 22.883], ["N", 2.505, 0.998, 24.204], ["N", 2.387, 7.275, 24.063], ["N", -0.067, 5.581, 24.339], ["N", 2.373, 4.187, 24.101], ["N", -0.078, 2.503, 24.369], ["Ta", 1.837, 2.597, 25.496], ["Ta", 4.355, 0.911, 25.523], ["Ta", -1.223, 7.127, 25.418], ["Ta", 1.765, 5.737, 25.55], ["Ta", -1.199, 4.036, 25.385], ["N", 0.796, 1.038, 26.666], ["N", 0.564, 7.242, 26.725], ["N", -1.836, 5.5, 26.841], ["N", 0.73, 4.117, 26.677], ["N", 3.656, 2.516, 26.827], ["Ta", 0.062, 2.56, 28.092], ["Ta", 2.541, 1.106, 28.088], ["Ta", 2.566, 7.158, 27.797], ["Ta", -0.005, 5.661, 28.051], ["Ta", 2.55, 3.955, 28.077], ["N", 4.42, 0.883, 29.141], ["N", -1.1, 7.174, 29.187], ["N", 1.779, 5.714, 29.242], ["N", -0.977, 4.086, 29.262], ["N", 1.714, 2.458, 31.593], ["Ta", 3.536, 2.458, 30.426], ["Ta", 0.754, 1.025, 30.37], ["Ta", 0.747, 7.17, 30.574], ["Ta", -1.898, 5.59, 30.496], ["Ta", 0.922, 4.105, 30.498], ["W", 3.134, 3.334, 32.952], ["W", 4.269, 0.691, 32.905], ["W", 2.299, 5.874, 32.927], ["W", 0.337, 3.271, 32.996], ["W", 1.545, 0.721, 32.926], ["W", -0.418, 5.874, 32.904], ["W", -1.334, 4.611, 35.213], ["W", -0.427, 2.001, 35.193], ["W", -2.221, 7.181, 35.197], ["W", 1.39, 4.599, 35.197], ["W", 2.312, 2.001, 35.202], ["W", 0.505, 7.176, 35.176], ["W", -0.42, 5.89, 37.438], ["W", 0.491, 3.3, 37.437], ["W", 1.398, 0.707, 37.428], ["W", 2.304, 5.895, 37.435], ["W", 3.216, 3.302, 37.437], ["W", 4.122, 0.71, 37.435]]}}}, "run_times": ["r²SCAN relaxation of a bulk crystal, in our DFT code, 2 runs (1 to 2 atoms): 4 to 6 s each on 8 vCPUs (AMD EPYC).", "r²SCAN relaxation of the bulk crystals on their common plane lattice, in our DFT code (2 atoms): 65 s on 16 vCPUs (AMD EPYC).", "search for the stack's forms with the learned potentials PET-MAD-XS and PET-MAD, 2 runs (115 atoms): 562 to 566 s each on 16 vCPUs (AMD EPYC, Intel Xeon).", "r²SCAN relaxation of the stack, in our DFT code, in which at least one calculation stopped for want of memory, 3 runs (115 atoms): 1,740 to 2,731 s each on 16 vCPUs (AMD EPYC, AMD EPYC 9755, Intel Xeon).", "r²SCAN relaxation of the stack, in our DFT code, 6 runs (115 atoms): 45 to 94 s each on one H100.", "r²SCAN single point, in our DFT code, 6 runs (85 to 115 atoms): 113 to 152 s each on one H100.", "r²SCAN relaxation of one of the parted halves, in our DFT code, 4 runs (30 to 85 atoms): 96 to 911 s each on 16 vCPUs (AMD EPYC 9755, Intel Xeon).", "r²SCAN single point, in our DFT code, in which at least one calculation stopped for want of memory, 3 runs: 969 to 1,090 s each on 16 vCPUs (Intel Xeon).", "PBEsol relaxation of a bulk crystal, in our DFT code (1 atoms): 8 s on 16 vCPUs (AMD EPYC).", "PBEsol single point, in our DFT code, in which at least one calculation stopped for want of memory, 3 runs: 269 to 490 s each on 16 vCPUs (AMD EPYC, AMD EPYC 9755).", "PBEsol single point, in our DFT code, 5 runs (85 to 115 atoms): 46 to 75 s each on one H100.", "RPBE relaxation of a bulk crystal, in our DFT code (1 atoms): 7 s on 16 vCPUs (AMD EPYC).", "RPBE single point, in our DFT code, in which at least one calculation stopped for want of memory, 3 runs: 286 to 433 s each on 16 vCPUs (Intel Xeon, Intel Xeon 6975P-C).", "RPBE single point, in our DFT code, 5 runs (85 to 115 atoms): 48 to 78 s each on one H100.", "r²SCAN single point, in our DFT code, 3 runs (30 atoms): 762 to 980 s each on 16 vCPUs (Intel Xeon, Intel Xeon 6975P-C).", "PBEsol single point, in our DFT code, 3 runs (30 atoms): 247 to 583 s each on 16 vCPUs (AMD EPYC, Intel Xeon).", "RPBE single point, in our DFT code, 3 runs (30 atoms): 256 to 550 s each on 16 vCPUs (AMD EPYC, Intel Xeon).", "r²SCAN transmission in our DFT code, 3 runs (175 atoms): 88 to 102 s each on one H100.", "PBEsol transmission in our DFT code, 2 runs (175 atoms): 77 to 81 s each on one H100.", "LAK transmission in our DFT code, 2 runs (175 atoms): 99 to 102 s each on one H100.", "PBEsol+SOC transmission in our DFT code (175 atoms): 418 s on one H100.", "search for forms with N moved into an interface with the learned potentials PET-MAD-XS and PET-MAD (115 atoms): 304 s on 16 vCPUs (Intel Xeon).", "r²SCAN relaxation of one of the parted halves, in our DFT code, 2 runs (85 atoms): 27 to 31 s each on one H100."]}